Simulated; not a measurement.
{"series": "Core levels after a step on bare Cu(111): BL₃ dissociates at its bond to L", "what_changes": "the ligand L", "about": "These values are gathered from the members' own records, and the series may have further members that aren't given here. A pair of members is compared in the methods that have both. The methods disagree on it if two put it in opposite orders, each by more than any stated margin, and it's otherwise too close to tell if one is within that margin. Signs are counted likewise. A percentage is null where the mean size is within the margin. Agreement between methods doesn't show that they're right.", "quantities": [{"quantity": "B 1s binding energy from the Fermi level, in eV", "methods_and_checks": ["Plane-wave PAW DFT in VASP 6.6.1, as the difference of total energies with and without a core hole, corrected on a surface for the hole's periodic images. Each functional takes the same structure, which r²SCAN+rVV10 in our DFT code relaxed, mostly from a learned potential's proposal. Each element's binding energies are tied to one measured line, so the functionals' agreement on their size shows little, and it's their changes between members that test them. The runs have a frozen core, and on our test molecules r²SCAN's 2p shifts of Al, Si, P and S were on average 6 to 7% larger than all-electron PySCF's, by up to 0.6 eV, and some metals' were off by as large a share or more. A small shift whose initial- and final-state parts nearly cancel can be off by a larger one. A member with unlike atoms of an element gives the sort that its note names. Unless the quantity names an element, that atom can be of another element from one member to the next, as the one that binds comes first. Outside metals each face has its own zero, its vacuum level, so a change of binding energy between faces includes that of their potentials, and spectra wouldn't show it as it stands. Members can differ in their site and coverage, and their own records have the known errors."], "members": [{"member": "Cl", "note": "1s of B in BCl2, bonded to 2 Cl, and to 3 Cu of the surface; its sort is unchecked against measurements", "r²SCAN": 190.24, "RPBE": 190.56, "PBEsol": 190.6}, {"member": "H (monomer)", "note": "1s of B in BH2, bonded to 2 H, and to 3 Cu of the surface; its sort is unchecked against measurements", "r²SCAN": 187.91, "RPBE": 188.33, "PBEsol": 188.31}], "agreement": {"margin": 0.1, "all methods": {"on_each_member's_sign": {"agree": 2, "disagree": 0}, "on_each_pair's_order": {"agree": 1, "disagree": 0}}, "RPBE against r²SCAN": {"on_each_member's_sign": {"agree": 2, "disagree": 0}, "on_each_pair's_order": {"agree": 1, "disagree": 0}, "mean_difference": 0.37, "mean_absolute_difference_as_percent_of_the_mean_size": 0.2, "mean_absolute_difference_in_changes_between_members_as_percent_of_their_mean_size": 4.3}, "PBEsol against r²SCAN": {"on_each_member's_sign": {"agree": 2, "disagree": 0}, "on_each_pair's_order": {"agree": 1, "disagree": 0}, "mean_difference": 0.38, "mean_absolute_difference_as_percent_of_the_mean_size": 0.2, "mean_absolute_difference_in_changes_between_members_as_percent_of_their_mean_size": 1.7}}}, {"quantity": "shift from the substrate's own line, of a surface atom that the species has changed, in eV", "methods_and_checks": ["Plane-wave PAW DFT in VASP 6.6.1, as the difference of total energies with and without a core hole, corrected on a surface for the hole's periodic images. Each functional takes the same structure, which r²SCAN+rVV10 in our DFT code relaxed, mostly from a learned potential's proposal. Each element's binding energies are tied to one measured line, so the functionals' agreement on their size shows little, and it's their changes between members that test them. The runs have a frozen core, and on our test molecules r²SCAN's 2p shifts of Al, Si, P and S were on average 6 to 7% larger than all-electron PySCF's, by up to 0.6 eV, and some metals' were off by as large a share or more. A small shift whose initial- and final-state parts nearly cancel can be off by a larger one. A member with unlike atoms of an element gives the sort that its note names. Unless the quantity names an element, that atom can be of another element from one member to the next, as the one that binds comes first. Outside metals each face has its own zero, its vacuum level, so a change of binding energy between faces includes that of their potentials, and spectra wouldn't show it as it stands. Members can differ in their site and coverage, and their own records have the known errors."], "members": [{"member": "Cl", "note": "2p3/2 of surface Cu bonded to 9 Cu, and to B of the species; its sort is unchecked against measurements", "r²SCAN": 0.16, "RPBE": 0.14, "PBEsol": 0.14}, {"member": "H (monomer)", "note": "2p3/2 of surface Cu bonded to H and 9 Cu, and to B of the species; its sort is unchecked against measurements", "r²SCAN": 0.21, "RPBE": 0.21, "PBEsol": 0.23}], "agreement": {"margin": 0.1, "all methods": {"on_each_member's_sign": {"agree": 2, "disagree": 0}, "on_each_pair's_order": {"agree": 0, "disagree": 0, "too_close_to_tell": 1}}, "RPBE against r²SCAN": {"on_each_member's_sign": {"agree": 2, "disagree": 0}, "on_each_pair's_order": {"agree": 0, "disagree": 0, "too_close_to_tell": 1}, "mean_difference": -0.01, "mean_absolute_difference_as_percent_of_the_mean_size": 5.4, "mean_absolute_difference_in_changes_between_members_as_percent_of_their_mean_size": null}, "PBEsol against r²SCAN": {"on_each_member's_sign": {"agree": 2, "disagree": 0}, "on_each_pair's_order": {"agree": 0, "disagree": 0, "too_close_to_tell": 1}, "mean_difference": 0.0, "mean_absolute_difference_as_percent_of_the_mean_size": 10.8, "mean_absolute_difference_in_changes_between_members_as_percent_of_their_mean_size": null}}}]}